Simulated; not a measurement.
{"formula": "Sm2CoMnO6", "space_group": "P2_1/c", "property": "effective masses", "method": {"name": "r²SCAN+U without spin–orbit coupling or phonons, as the bare bands' conductivity masses, averaged over each edge's carriers at 300 K", "program": "Our DFT code and BoltzTraP2 26.3.1", "known_error": "We have no test on magnets, whose masses depend strongly on the functional and the U."}, "notes": ["A carrier's mass is the harmonic mean over directions.", "The distance to the next band is the least at one k-point, among the states within 0.1 eV of the edge.", "A density-of-states mass is that of one band with both spins which would hold as many carriers.", "Real 4f levels, which are left out, can lie within the gap, and then take the place of a band edge.", "The moments are held in their order, which a real crystal may have lost at 300 K. Another order, even of nearly the same energy, can halve or double a heavy mass.", "These masses can depend strongly on the U, and with the same U two codes differed by a quarter in one of our tests. Real carriers in such a crystal may hop as small polarons, which are left out.", "Coordinates of k are in the reciprocal axes of the conventional cell.", "The remaining notes are on the crystal's structure and ground state.", "Sm is calculated as trivalent, with its 4f electrons held in the core, so their moment and levels are left out. Its PAW file is pslibrary's, regenerated with an added f projector that was set by agreement with VASP.", "Sm's empty 4f level may really lie below the conduction band, and narrow the gap.", "In our tests on oxides, the gap in r²SCAN with a U missed measured ones by 0.5 eV on average, and was about as often too wide as too narrow.", "r²SCAN+U can choose the wrong magnetic order, or give one to a crystal that really has none."], "caution": "Some of these results are doubtful; see the notes after them.", "structure": {"cell": {"a": 5.343, "b": 5.582, "c": 9.304, "beta": 124.99}, "sites": [["Sm", "4e", 0.2339, 0.0622, 0.7495], ["Co", "2a", 0, 0, 0], ["Mn", "2d", 0.5, 0, 0.5], ["O", "4e", 0.1655, 0.1932, 0.4539], ["O", "4e", 0.2601, 0.7146, 0.4497], ["O", "4e", 0.3516, 0.0264, 0.2591]], "relaxed_in": "r²SCAN+U (U = 2.3 eV on Co and 1.7 eV on Mn)", "starting_structure": "a calculated one from the Materials Project"}, "values": {"electron_mass_mₑ": 2.0, "electron_masses_by_direction_mₑ": {"at 2° from the normal to the ab plane": 1.6, "along b": 1.8, "at 2° from a": 3.1}, "electron_density_of_states_mass_mₑ": 2.4, "effective_density_of_conduction_states_at_300_K_per_cm3": 9.5e+19, "conduction_bottom_at": "zone-boundary point k = (0.5, 0.5, −0.5)", "distance_to_the_next_conduction_band_of_its_spin_eV": 0.0, "distance_to_the_conduction_bottom_of_the_other_spin_eV": 0.91, "hole_mass_mₑ": 2.6, "hole_masses_by_direction_mₑ": {"at 8° from the normal to the ab plane": 2.0, "along b": 2.9, "at 8° from a": 3.2}, "hole_density_of_states_mass_mₑ": 3.0, "effective_density_of_valence_states_at_300_K_per_cm3": 1.3e+20, "valence_top_at": "zone-boundary point k = (0.5, 0, 0)", "distance_to_the_next_valence_band_of_its_spin_eV": 0.0, "distance_to_the_valence_top_of_the_other_spin_eV": 0.03}, "ground_state": {"method": "r²SCAN+U", "program": "our DFT code", "energy_above_hull_meV_per_atom": 0, "magnetic_order_without_4f_moments": "ferromagnetic"}, "notes_on_the_results": {"notes": ["Two bands of one spin meet at the conduction bottom.", "HSE06 puts the valence top at zone-boundary point k = (0.5, 0.5, −0.5), so the holes' masses may differ from these."]}, "run_times": {"this_property": ["Our DFT code, r²SCAN+U single point with band energies, 6 runs (20 atoms, 200 k-points, spin-polarised): from 22 s (bands at 23 k-points) to 51 s (bands at 320 k-points) on 16 vCPUs (AMD EPYC), summing to 3.9 min.", "BoltzTraP2, band interpolation and Boltzmann transport (20 atoms, 12 bands, 607 irreducible k-points): 30 s on 4 vCPUs (Intel Xeon).", "Together these used 65 vCPU-minutes."]}}